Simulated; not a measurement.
{"formula": "ScPSe2S2", "space_group": "P-1", "property": "effective masses", "method": {"name": "r²SCAN+rVV10 without spin–orbit coupling or phonons, as the bare bands' conductivity masses, averaged over each edge's carriers at 300 K", "program": "The DFT code and BoltzTraP2 26.3.1", "known_error": "In our tests against HSE06 with spin–orbit coupling, r²SCAN's mean masses were 8% off for the electrons of 12 semiconductors and 13% off for the holes of nine, which were mostly too light."}, "notes": ["A carrier's mass is the harmonic mean over directions.", "The distance to the next band is the least at one k-point, among the states within 0.1 eV of the edge.", "Coordinates of k are in the reciprocal axes of the conventional cell.", "The remaining notes are on the crystal's structure and ground state.", "The gap in r²SCAN+rVV10 is typically 20 to 30% too narrow, by our tests."], "values": {"electron_mass_mₑ": 0.98, "electron_masses_by_direction_mₑ": {"at 11° from [110]": 0.64, "at 18° from [1−10]": 0.8, "at 21° from the normal to the ab plane": 4.0}, "electron_mass_within_layers_mₑ": 0.75, "electron_density_of_states_mass_mₑ": 1.7, "effective_density_of_conduction_states_at_300_K_per_cm3": 5.8e+19, "conduction_bottom_at": "near k = (0.08, 0.02, 0.26)", "distance_to_the_next_conduction_band_eV": 0.55, "hole_mass_mₑ": 1.6, "hole_masses_by_direction_mₑ": {"at 5° from b": 1.2, "at 9° from a": 1.8, "at 9° from the normal to the ab plane": 1.9}, "hole_mass_within_layers_mₑ": 1.4, "hole_density_of_states_mass_mₑ": 2.2, "effective_density_of_valence_states_at_300_K_per_cm3": 8.4e+19, "valence_top_at": "near k = (−0.45, 0.06, 0.15)", "distance_to_the_next_valence_band_eV": 0.03}, "structure": {"cell": {"a": 6.354, "b": 6.606, "c": 6.871, "alpha": 86.88, "beta": 89.64, "gamma": 80.6}, "sites": [["Sc", "2i", 0.2081, 0.19, 0.062], ["P", "2i", 0.3057, 0.769, 0.8077], ["Se", "2i", 0.1092, 0.5264, 0.7731], ["Se", "2i", 0.4174, 0.2622, 0.3793], ["S", "2i", 0.0745, 0.0243, 0.7521], ["S", "2i", 0.406, 0.7862, 0.09]], "relaxed_in": "r²SCAN+rVV10", "starting_structure": "a calculated one from the Open Quantum Materials Database"}, "ground_state": {"method": "r²SCAN+rVV10", "program": "dft", "energy_above_hull_meV_per_atom": 5, "magnetic_order": "none"}, "run_times": {"this_property": ["r²SCAN+rVV10 single point with band energies, 5 runs (12 atoms, 36 k-points): from 12 s (bands at 270 k-points) to 18 s (bands at 320 k-points) on 16 vCPUs (AMD EPYC), summing to 74 s.", "r²SCAN+rVV10 single point with band energies (12 atoms, 36 k-points, bands at 2 k-points): 9 s on 4 vCPUs (AMD EPYC).", "BoltzTraP2, band interpolation and Boltzmann transport (12 atoms, 4 bands, 609 irreducible k-points): 9 s on 4 vCPUs (AMD EPYC).", "Together these used 21 vCPU-minutes."]}}